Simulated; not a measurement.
{"formula": "SrAu2GeS4", "space_group": "I222", "property": "effective masses", "method": {"name": "r²SCAN+rVV10 without spin–orbit coupling or phonons, as the bare bands' conductivity masses, averaged over each edge's carriers at 300 K", "program": "The DFT code and BoltzTraP2 26.3.1", "known_error": "In our tests against HSE06 with spin–orbit coupling, r²SCAN's mean masses were 8% off for the electrons of 12 semiconductors and 13% off for the holes of nine, which were mostly too light."}, "notes": ["A carrier's mass is the harmonic mean over directions.", "The distance to the next band is the least at one k-point, among the states within 0.1 eV of the edge.", "Spin–orbit coupling on its heavy atoms can change the masses markedly.", "Coordinates of k are in the reciprocal axes of the conventional cell."], "caution": "The crystal's structure or ground state is in some doubt; see the notes after the results.", "structure": {"cell": {"a": 6.351, "b": 7.498, "c": 7.934}, "sites": [["Sr", "2a", 0, 0, 0], ["Au", "4h", 0.5, 0.3054, 0], ["Ge", "2d", 0, 0.5, 0], ["S", "8k", 0.1982, 0.3243, 0.1648]], "relaxed_in": "r²SCAN+rVV10", "starting_structure": "a calculated one from the Alexandria database"}, "values": {"electron_mass_mₑ": 0.32, "electron_masses_by_direction_mₑ": {"along a": 0.26, "along b": 0.32, "along c": 0.39}, "electron_density_of_states_mass_mₑ": 0.31, "effective_density_of_conduction_states_at_300_K_per_cm3": 4.4e+18, "conduction_bottom_at": "Γ", "distance_to_the_next_conduction_band_eV": 1.56, "hole_mass_mₑ": 0.53, "hole_masses_by_direction_mₑ": {"along c": 0.33, "along b": 0.49, "along a": 1.6}, "hole_density_of_states_mass_mₑ": 0.64, "effective_density_of_valence_states_at_300_K_per_cm3": 1.3e+19, "valence_top_at": "zone-boundary point k = (0, 0, 1)", "distance_to_the_next_valence_band_eV": 1.11}, "ground_state": {"method": "r²SCAN+rVV10", "program": "dft", "energy_above_hull_meV_per_atom": 25, "magnetic_order": "none"}, "notes_on_the_results": {"notes": ["The remaining notes are on the crystal's structure and ground state.", "At its size, the gap in r²SCAN+rVV10 is typically 20 to 40% too narrow, by our tests, and can be under half the real one."]}, "run_times": {"this_property": ["r²SCAN+rVV10 single point with band energies (8 atoms, 5×5×5 k-mesh, bands at 58 k-points): 19 s on 4 vCPUs (AMD EPYC).", "r²SCAN+rVV10 single point with band energies, 5 runs (8 atoms, 5×5×5 k-mesh): from 10 s (bands at 320 k-points) to 12 s (bands at 138 k-points) on 16 vCPUs (AMD EPYC), summing to 56 s.", "BoltzTraP2, band interpolation and Boltzmann transport (8 atoms, 2 bands, 476 irreducible k-points): 17 s on 4 vCPUs (AMD EPYC).", "Together these used 17 vCPU-minutes."]}}